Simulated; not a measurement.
{"formula": "Rb2PaO4", "space_group": "I4/mmm", "property": "plasma frequency and Fermi velocity", "method": {"name": "r²SCAN", "program": "The DFT code and BoltzTraP2 26.3.1", "known_error": "In our tests on 28 metals, its plasma frequencies missed the measured ones by 13% in the median and were mostly too high, most of all in the magnets Fe and FeSn, at 1.7 and 2.6 times the measured."}, "notes": ["BoltzTraP2 interpolated the bands from 918 irreducible k-points. The sums over the Fermi surface are at 300 K, without spin–orbit coupling. The plasma frequency is Drude's, unscreened. All electrons are taken to have one mean free path λ, which isn't calculated. Correlations that make electrons heavier are left out.", "In reality an actinide's 5f bands are much changed by spin–orbit coupling and by correlation, which are left out, so these figures are only a rough guide wherever those bands reach the Fermi level.", "These are the figures of the magnetic order that is given, and can change much with that order.", "The remaining notes are on the crystal's structure and ground state.", "Few compounds of Pa have been made, so a missing competing phase is likelier than usual.", "Without a U, r²SCAN can turn an insulating oxide or halide with moments into a metal.", "r²SCAN can give a metal moments that are too large, or that the real one lacks, and can choose the wrong order."], "caution": "Some of these results are doubtful; see the notes after them.", "values": {"plasma_frequency_eV": 1.11, "rms_fermi_velocity_1e5_m_per_s": 2.04, "resistivity_times_mean_free_path_1e-16_ohm_m2": 87.9, "lowest_plasma_frequency_eV": 0.13, "highest_plasma_frequency_eV": 1.36, "resistivity_times_mean_free_path_along_best_axis_1e-16_ohm_m2": 58.9, "resistivity_times_mean_free_path_along_worst_axis_1e-16_ohm_m2": null, "spin_polarisation_of_current_percent": -99}, "structure": {"cell": {"a": 4.436, "c": 13.986}, "sites": [["Rb", "4e", 0, 0, 0.3478], ["Pa", "2a", 0, 0, 0], ["O", "4c", 0, 0.5, 0], ["O", "4e", 0, 0, 0.1437]], "relaxed_in": "r²SCAN", "starting_structure": "a calculated one from the Alexandria database"}, "ground_state": {"method": "r²SCAN", "program": "dft", "energy_above_hull_meV_per_atom": 72, "magnetic_order": "ferromagnetic", "kind_of_order_is_decided_in_this_method": false}, "notes_on_the_results": {"notes": ["The plasma frequency is 1.36 eV in the ab plane and 0.13 along c, with a root mean square of 1.11.", "The resistivity times λ is 58.9 × 10⁻¹⁶ Ω m² in the ab plane and 6700 along c, with a harmonic mean of 87.9. A product of over 999 isn't given as a value, since it is only rough, and the k-mesh's noise can make it far too low.", "The mean plasma frequency is 0.06 eV for the majority spin and 1.11 eV for the minority spin, which add in squares. In these sums the two spins have 0.00 and 0.22 states per eV and atom. With one relaxation time, the current's spin polarisation is 99%, in favour of the minority spin.", "A plasma frequency under 0.2 eV may be mostly the k-mesh's noise.", "In this method it has few carriers, whose number rests on a slight overlap of the bands, so these figures are only rough.", "The remaining notes are on the crystal's structure and ground state.", "The magnetic order is undecided, since the lowest states are too close to rank with confidence.", "Spin–orbit coupling takes the ground state's density of states at the Fermi level from 0.23 to 0.46 per eV per atom.", "Spin–orbit coupling takes the ground state's largest spin moment from 0.27 to 0.07 μB."]}, "run_times": {"this_property": ["r²SCAN single point with band energies, 7 runs (7 atoms, 784 k-points, spin-polarised): from 7 s (bands at 60 k-points) to 47 s (bands at 320 k-points) on 16 vCPUs (Intel Xeon), summing to 2.8 min.", "BoltzTraP2, band interpolation and Boltzmann transport, 4 runs (7 atoms, 7 bands): from 5 s (60 irreducible k-points) to 13 s (918 irreducible k-points) on 4 vCPUs (AMD EPYC), summing to 31 s.", "Together these used 46 vCPU-minutes."]}}